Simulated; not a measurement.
{"formula": "Ag2InGaSe4", "space_group": "I-4", "property": "point defect", "of": {"defect": "In on Ga's site"}, "method": {"name": "HSE06 supercell at one k-point, with the atoms held where r²SCAN+rVV10 left them after a search in PBEsol, and corrected for its size", "program": "VASP 6.6.1, with our DFT code for the band gap and the permittivities, and pydefect 0.10.1 for the correction"}, "notes": ["Charges from +2 to −2 were calculated, in a supercell of 48 atoms whose images lie 11.1 Å apart. There, at one mean-value k-point, away from Γ, VASP relaxed 13 defect structures with PBEsol, and then, with r²SCAN+rVV10, the best at each charge that the defect held. A relaxation stops, often at its first step in the second functional, once it is predicted to gain under 4 meV more in the first or 8 meV in the second, and that gain is counted. One that runs out of steps may have up to 50 meV left. The size correction (after Kumagai and Oba) uses a static permittivity of 10.7 to 11.0 by axis.", "VASP then ran HSE06 on one of the defect's structures and on the perfect cell, with the atoms held. Those are the states that were stable in r²SCAN or might become so, and the hybrid hasn't tested any other charge. The valence-band top is the perfect cell's highest level, moved by r²SCAN's step from its k-point to the true top, and the gap of 1.2 eV is HSE06's by our DFT code.", "An electron that might trap itself beside it wasn't sought. Only the nearest neighbours are listed, so longer bonds may be left out.", "The remaining notes are on the crystal's structure and ground state.", "r²SCAN+rVV10 puts Cu's and Ag's filled d levels too high, so such a compound's gap is typically 0.6 to 1.1 eV too narrow, and can close."], "structure": {"cell": {"a": 6.048, "c": 11.377}, "sites": [["Ag", "2a", 0, 0, 0], ["Ag", "2c", 0, 0.5, 0.25], ["In", "2b", 0, 0, 0.5], ["Ga", "2d", 0, 0.5, 0.75], ["Se", "8g", 0.2316, 0.2643, 0.6312]], "relaxed_in": "r²SCAN+rVV10", "starting_structure": "a calculated one from the Materials Project"}, "values": {"host_band_gap_eV": 1.18, "stable_charges": [0], "transition_levels": []}, "ground_state": {"method": "r²SCAN+rVV10", "program": "our DFT code", "energy_above_hull_meV_per_atom": 1, "magnetic_order": "none"}, "notes_on_the_results": {"notes": ["The defect is neutral at every Fermi level, with no level found in the gap. No positive state was found to be stable in the gap. No negative state was found to be stable in the gap.", "Counting from the valence-band top, the study from r²SCAN+rVV10's energies, in the same gap, has no level in the gap.", "At a charge of 0, it has 4 Se at 2.58 Å, where Ga had 4 Se at 2.41 Å."], "on_the_method": {"known_error": "This sort of defect wasn't checked systematically, but donors' levels deeper than 0.1 eV were 0.3 eV from measured ones on average, and anion vacancies' 0.5 eV."}}, "run_times": {"this_property": ["Our DFT code, r²SCAN single point, 2 runs (8 atoms): 7 s (4×4×4 k-mesh) and 19 s (200 k-points) on 4 vCPUs (AMD EPYC).", "Our DFT code, r²SCAN single point with band energies, 2 runs (8 atoms, 5×5×5 k-mesh): 12 s (bands at 3 k-points) and 23 s (bands at 97 k-points) on 4 vCPUs (AMD EPYC).", "Our DFT code, HSE06 single point (8 atoms, 75 k-points): 30 s on 16 vCPUs (AMD EPYC).", "Our DFT code, r²SCAN single point with band energies (8 atoms, 5×5×5 k-mesh, bands at 4 k-points): 10 s on 4 vCPUs (AMD EPYC).", "Our DFT code, r²SCAN DFPT Γ-point phonons, permittivity and Born charges with their ground state (8 atoms, 200 k-points, further k-points of its own for the field's response): 5.1 min on 4 vCPUs (Intel Xeon 6975P-C).", "pydefect, finite-size charge corrections, 11 runs: 1 to 4 s each on 4 vCPUs, summing to 26 s.", "Its runs, timed or not, include those on the perfect crystal, and the semilocal search for the defect's structures."]}}